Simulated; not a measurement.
{"formula": "Sr2Ga3Si2", "space_group": "C2/m", "property": "Bader charges", "method": {"name": "r²SCAN, with Bader's analysis of the density", "program": "our DFT code", "known_error": "In our tests on over 100 crystals, our DFT code's and VASP's mean charges of an element differed by 0.01 e in the median, and by about 0.3 e at most, in perchlorates, where our DFT code's match a calculation with all the electrons."}, "notes": ["Sites are numbered by element in the order of the structure's list, and are given only where an element's atoms differ by 0.05 e or more.", "A Bader charge is not an oxidation state: in a salt it's usually smaller, and in an alloy it also counts how the atoms share the space.", "Our own script averages the atoms' charges, and gives any maximum of the density on a bond between two like atoms of a non-metal or metalloid to those atoms.", "Electrons between the atoms, as in an electride, count as an atom's unless the density has a maximum there."], "structure": {"cell": {"a": 12.076, "b": 4.096, "c": 6.705, "beta": 99.31}, "sites": [["Sr", "4i", 0.3356, 0, 0.2709], ["Ga", "2a", 0, 0, 0], ["Ga", "4i", 0.3739, 0, 0.7984], ["Si", "4i", 0.0605, 0, 0.3774]], "relaxed_in": "r²SCAN", "starting_structure": "a calculated one from the Alexandria database"}, "values": {"mean_charges_e": {"Sr": 1.35, "Ga": -0.39, "Si": -0.76}, "charges_of_unlike_sites_e": {"Ga1": -0.28, "Ga2": -0.45}, "mean_basin_volumes_Å3": {"Sr": 20.0, "Ga": 24.7, "Si": 24.8}}, "ground_state": {"method": "r²SCAN", "program": "our DFT code", "energy_above_hull_meV_per_atom": 128, "magnetic_order": "none"}, "run_times": {"this_property": ["Our DFT code, r²SCAN single point with Bader charges (7 atoms, 576 k-points): 11 s on 16 vCPUs (AMD EPYC)."]}}